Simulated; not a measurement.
{"formula": "C26H28CdN4O8", "space_group": "P-1", "property": "refractive index and optical absorption", "method": {"name": "r²SCAN+rVV10 by independent particles, moved to HSE06's gap, without excitons, local fields, phonons or spin–orbit coupling", "program": "dft", "known_error": "In our tests on 54 crystals with direct gaps over 1.2 eV, it missed the refractive index measured below the gap by 3% on average, while Abbe numbers were about a quarter too high, and absorption near the edge was often only half the measured."}, "notes": ["Local fields would lower the index and the absorption most for light polarised perpendicular to its chains.", "The onsets share the error of HSE06's gap. In our tests on 150 semiconductors to which it gave 1 to 4 eV, HSE06 missed the measured gap by 0.3 eV on average, and was up to about 1 eV too narrow in ionic ones.", "Coordinates of k are in the reciprocal axes of the conventional cell.", "The remaining notes are on the crystal's structure and ground state.", "The gap in r²SCAN+rVV10 is typically 20 to 30% too narrow, by our tests."], "values": {"refractive_index_at_long_wavelengths": 1.75, "electronic_permittivity": 3.05, "refractive_index_at_589_nm": 1.79, "refractive_index_at_589_nm_by_polarisation": {"nearly perpendicular to the bc plane": 1.64, "at 9° from b": 1.76, "at 6° from c": 1.96}, "birefringence_at_long_wavelengths": 0.285, "birefringence_at_589_nm": 0.326, "abbe_number": 22, "onset_of_direct_absorption_at_1_per_μm_eV": 4.0, "onset_above_band_gap_eV": 0.32, "onset_of_direct_absorption_at_10_per_μm_eV": 4.73, "direct_absorption_at_589_nm_per_μm": 0, "efficiency_of_an_ideal_solar_cell_0.5_μm_thick_by_direct_absorption_percent": 0.2}, "structure": {"cell": {"a": 7.337, "b": 8.698, "c": 11.028, "alpha": 95.07, "beta": 102.85, "gamma": 112.11}, "sites": [["N", "2i", 0.127, 0.2812, 0.994], ["N", "2i", 0.2772, 0.5604, 0.0555], ["H", "2i", -0.0084, 0.312, 0.2058], ["H", "2i", 0.0677, 0.4636, 0.4196], ["H", "2i", 0.0963, 0.1387, 0.7437], ["H", "2i", 0.2493, 0.3401, 0.2643], ["H", "2i", 0.2154, 0.0852, 0.4226], ["H", "2i", 0.2391, 0.3252, 0.5982], ["H", "2i", 0.2292, 0.6837, 0.453], ["H", "2i", 0.3393, 0.5319, 0.4568], ["H", "2i", 0.3161, 0.9326, 1.002], ["H", "2i", 0.3264, 0.6761, 0.1119], ["H", "2i", 0.3553, 0.0151, 0.8831], ["H", "2i", 0.3533, 0.1019, 0.6546], ["H", "2i", 0.4105, 0.6347, 0.6684], ["H", "2i", 0.4477, 0.7691, 0.8847], ["Cd", "1a", 0, 0, 0], ["C", "2i", 0.1507, 0.3972, 0.2149], ["C", "2i", 0.1819, 0.4104, 0.0873], ["C", "2i", 0.1727, 0.2748, 0.7737], ["C", "2i", 0.1908, 0.3511, 0.8948], ["C", "2i", 0.2093, 0.5592, 0.4092], ["C", "2i", 0.2518, 0.38, 0.6936], ["C", "2i", 0.2869, 0.5282, 0.9329], ["C", "2i", 0.3399, 0.048, 0.4576], ["C", "2i", 0.3405, 0.9819, 0.2316], ["C", "2i", 0.3486, 0.5562, 0.733], ["C", "2i", 0.3697, 0.6335, 0.8539], ["C", "2i", 0.4152, 0.0562, 0.5861], ["C", "2i", 0.424, 0.9916, 0.3705], ["O", "2i", 0.2156, 0.0477, 0.2005], ["O", "2i", 0.2009, 0.5608, 0.2803], ["O", "2i", 0.2478, 0.9524, 0.9206], ["O", "2i", 0.402, 0.9096, 0.154]], "relaxed_in": "r²SCAN+rVV10", "starting_structure": "a measured one from the Crystallography Open Database"}, "ground_state": {"method": "r²SCAN+rVV10", "program": "dft", "energy_above_hull_meV_per_atom": 161, "magnetic_order": "none"}, "notes_on_the_results": {"notes": ["Every transition is moved up by 0.75 eV, which makes the least direct gap 3.68 eV, as in HSE06. That is also its band gap, to within 0.02 eV.", "The transition across r²SCAN+rVV10's least direct gap, at the zone-boundary point k = (0.5, 0, 0), is forbidden or nearly so: its Kane energy 2|p|²/m is under 0.01 eV. The first transition at that point whose mean Kane energy is 1 eV or more lies 1.07 eV higher.", "Direct absorption that is under 1 per μm, but can still matter in a thick piece, begins at the least direct gap of 3.68 eV.", "Some polarisation reaches 1 per μm at 3.70 eV, and each has done so by 4.18 eV. But they don't all reach it at once until 4.96 eV.", "Up to 11 eV, the mean ε₂, smoothed, has peaks of 4.5 at 5.1 eV, 4.5 at 6.2 eV, 0.94 at 7.6 eV and 1.6 at 8.6 eV."]}, "run_times": {"this_property": ["HSE06 single point with band energies (67 atoms, 18 k-points, bands at 6 k-points): 56 s on 32 vCPUs (AMD EPYC).", "r²SCAN+rVV10 single point with independent-particle optics, 2 runs (67 atoms, 36 k-points): 55 s (1 k-point for the optics, 92 empty bands) and 12 min (156 empty bands) on 16 vCPUs (AMD EPYC).", "Together these used 3.9 vCPU-hours."]}}